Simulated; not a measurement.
{"formula": "Sm2H4S", "space_group": "R-3m", "property": "relaxed structure and formation energy", "method": {"name": "r²SCAN", "program": "our DFT code", "known_error": "On compounds of trivalent lanthanides with 4f in the core in our tests, it missed measured volumes by 1.5% and five formation enthalpies by 0.1 eV per atom on average. Its competing phases and elements may have used any of our builds. Put on one zero, their energies agreed within 0.13 meV per atom in nine of ten, but about one magnetic run in fifty ended in another state."}, "notes": ["A learned potential took the relaxation's first steps, and DFT finished it. No distortion of lower symmetry was looked for, except any that an order of spins or orbitals brings, so the crystal may be unstable against one.", "The hull is built from a list of measured and predicted phases of these elements, in the same method. Most of those were relaxed by a learned potential and then loosely by DFT, which in a few left the potential's cell as it was.", "The formation energy leaves out zero-point energy, which matters with so much hydrogen.", "A label such as H1 counts that element's sites, in the structure's order.", "The formation energy is relative to rhombohedral Sm, H₂ molecules and orthorhombic S₈.", "Our list of phases has no other structure of this formula, so none was compared.", "Sm is calculated as trivalent, with its 4f electrons held in the core, so their moment and levels are left out. Its PAW file is pslibrary's, regenerated with an added f projector that was set by agreement with VASP.", "Holding 4f in the core leaves false steps in formation energy from one lanthanide to the next. The energy above the hull mostly cancels these steps. A frozen 4f shell overstates the lanthanides' contraction. In our r²SCAN tests against measured cells, insulators' volumes were typically 2% too large with Pr or Nd and 1 to 2% too small with Dy to Tm, against 0.5% too large with Y, La or Lu. Sm's empty 4f level may really lie below the conduction band, and narrow the gap.", "The gap in r²SCAN is typically 20 to 30% too narrow, by our tests."], "structure": {"cell": {"a": 3.825, "c": 21.312}, "sites": [["Sm", "6c", 0, 0, 0.2445], ["H", "6c", 0, 0, 0.137], ["H", "6c", 0, 0, 0.432], ["S", "3a", 0, 0, 0]], "relaxed_in": "r²SCAN", "before_relaxation": {"source": "a guess, made by putting other elements into another crystal's structure, and relaxing or resizing it with learned potentials", "space_group": "R-3m", "cell": {"a": 3.841, "c": 21.347}, "sites": [["Sm", "6c", 0, 0, 0.2452], ["H", "6c", 0, 0, 0.1369], ["H", "6c", 0, 0, 0.4326], ["S", "3a", 0, 0, 0]]}}, "values": {"formation_energy_eV_per_atom": -1.184, "energy_above_hull_meV_per_atom": 0, "band_gap_eV": 1.58, "gap_is_direct": false, "least_direct_gap_eV": 1.73, "density_g_per_cm3": 6.21, "volume_Å3_per_atom": 12.86, "magnetic_order_without_4f_moments": "none", "dimensions_of_bonding": 3, "is_polar": false, "nearest_neighbours_Å": {"Sm–H": 2.22, "Sm–S": 2.91}, "neighbours": {"Sm": "7 H (3 at 2.22, 1 at 2.29 and 3 at 2.44 Å) and 3 S at 2.91 Å", "H1": "4 Sm (1 at 2.29 and 3 at 2.44 Å)", "H2": "3 Sm at 2.22 Å", "S": "6 Sm at 2.91 Å"}, "shortest_distances_of_other_pairs_Å": {"Sm–Sm": 3.82}, "lowest_mixture_of_other_formulas": [{"formula": "SmH3", "space_group": "P-3c1", "share_of_atoms": 0.571, "formation_energy_eV_per_atom": -0.693, "structure_is_from": "the Materials Project"}, {"formula": "SmHS", "space_group": "P-6m2", "share_of_atoms": 0.429, "formation_energy_eV_per_atom": -1.782, "structure_is_from": "OQMD"}], "energy_above_that_mixture_meV_per_atom": -24}, "notes_on_the_results": {"notes": ["Through its 7 H and 3 S, Sm shares faces with 6 Sm, edges with 6 Sm, and corners with 3 Sm.", "The relaxed crystal is itself among the listed phases, one built by analogy with a form of Sm₂H₄Se.", "No moments survive from a start with parallel spins.", "The band gap is indirect, from Γ to a point near k = (0.14, 0.14, 0). The least direct gap lies at Γ. Here k is in the reciprocal axes of the conventional cell."]}, "run_times": {"relaxation_and_ground_state": ["The learned potential PET-OMat, first guess at the structure, which DFT may not use (7 atoms): 8 s on 4 vCPUs (Intel Xeon).", "Our DFT code, r²SCAN single point, 2 runs (7 atoms): 8 s (108 k-points, spin-polarised) and 9 s (500 k-points) on 4 vCPUs (Intel Xeon).", "Our DFT code, r²SCAN relaxation (7 atoms, 108 k-points, 6 steps): 10 s on 4 vCPUs (Intel Xeon).", "Our DFT code, r²SCAN single point with band energies, 2 runs (7 atoms, 108 k-points): 5 s (bands at 14 k-points) and 9 s (bands at 81 k-points) on 4 vCPUs (Intel Xeon).", "Together these used 3.3 vCPU-minutes."]}}